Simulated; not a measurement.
{"formula": "CuPS3", "space_group": "P4_2/mnm", "property": "Seebeck coefficient against doping and temperature", "of": {"carriers": "holes"}, "method": {"name": "Boltzmann equation at a constant relaxation time, on r²SCAN's bands with spin–orbit coupling", "program": "The DFT code and BoltzTraP2 26.3.1", "known_error": "In our only tests with gaps over 1 eV in r²SCAN, on three oxides and TiCoSb, whose gaps reach 2.2 eV, it fell short of all 14 measured coefficients, typically by a third. Our checks add no k-points between the lines that a note describes, so a value can occasionally be off by several times what they show, above all where many bands cross near an edge, as in a supercell."}, "notes": ["Each mass is that of one parabolic band with as many holes and the same conductivity or Seebeck coefficient. Those are of the holes alone, and count the undoped crystal's own among them.", "The values without an axis are for grains of all orientations side by side.", "While one sign of carrier conducts, the coefficient depends on how the relaxation time changes with energy, and not on its length. The second set of values has scattering in proportion to the density of states, which in doped crystals missed measurements by more, nearly always falling short, and sometimes had the wrong sign.", "Doping only moves the Fermi level in the static crystal's bands, which is crude at 10²¹ per cm³. Phonon drag and polarons are left out, and whether the crystal can be so doped or so heated isn't calculated.", "The remaining notes are on the crystal's structure and ground state.", "r²SCAN puts Cu's and Ag's filled d levels too high, so such a compound's gap is typically 0.6 to 1.1 eV too narrow, and can close."], "caution": "Some of these results are doubtful; see the notes after them.", "structure": {"cell": {"a": 5.318, "c": 14.903}, "sites": [["Cu", "4d", 0, 0.5, 0.25], ["P", "4e", 0, 0, 0.0957], ["S", "4f", 0.2089, 0.2089, 0], ["S", "8j", 0.2671, 0.2671, 0.3366]], "relaxed_in": "r²SCAN", "starting_structure": "a calculated one from the Materials Project"}, "values": {"net_doping_per_cm3": [1e+18, 1e+19, 1e+20, 1e+21], "seebeck_coefficient_microvolt_per_K": {"300 K": [667, 469, 275, 110], "600 K": [762, 564, 367, 180], "900 K": [774, 611, 414, 220]}, "seebeck_coefficient_with_scattering_by_density_of_states_microvolt_per_K": {"300 K": [610, 412, 220, 62], "600 K": [707, 509, 312, 131], "900 K": [721, 565, 368, 178]}, "seebeck_coefficient_by_axis_microvolt_per_K": {"a": {"300 K": [673, 475, 280, 110], "600 K": [762, 564, 367, 179], "900 K": [776, 610, 412, 218]}, "c": {"300 K": [null, null, 225, 118], "600 K": [761, 563, 368, 201], "900 K": [757, 627, 430, 241]}}, "conductivity_over_relaxation_time_1e18_per_ohm_m_s": {"300 K": [0.013, 0.13, 1.2, 9.8], "600 K": [0.0092, 0.092, 0.9, 8.0], "900 K": [0.0076, 0.073, 0.72, 6.7]}, "conductivity_over_relaxation_time_by_axis_1e18_per_ohm_m_s": {"a": {"300 K": [0.017, 0.17, 1.7, 14], "600 K": [0.013, 0.13, 1.2, 11], "900 K": [0.01, 0.099, 0.99, 9.1]}, "c": {"300 K": [null, null, 0.37, 1.8], "600 K": [0.0023, 0.023, 0.23, 1.9], "900 K": [0.002, 0.019, 0.19, 1.8]}}, "undoped_seebeck_coefficient_microvolt_per_K": {"600 K": 269, "900 K": 183}, "undoped_seebeck_coefficient_with_scattering_by_density_of_states_microvolt_per_K": {"600 K": 171, "900 K": 70}, "undoped_seebeck_coefficient_by_axis_microvolt_per_K": {"a": {"600 K": 299, "900 K": 230}, "c": {"600 K": null, "900 K": -154}}, "undoped_conductivity_over_relaxation_time_1e18_per_ohm_m_s": {"600 K": 1.4e-05, "900 K": 0.002}, "undoped_conductivity_over_relaxation_time_by_axis_1e18_per_ohm_m_s": {"a": {"600 K": 2e-05, "900 K": 0.0027}, "c": {"600 K": 4.3e-06, "900 K": 0.00075}}, "undoped_carriers_of_each_sign_per_cm3": {"600 K": 940000000000000.0, "900 K": 1.6e+17}, "fermi_level_below_the_valence_band_top_eV": {"300 K": [-0.14, -0.08, -0.02, 0.07], "600 K": [-0.34, -0.22, -0.1, 0.03], "900 K": [-0.57, -0.39, -0.21, -0.02]}, "conductivity_mass_in_electron_masses": {"300 K": [2.2, 2.2, 2.3, 2.9], "600 K": [3.1, 3.1, 3.1, 3.5], "900 K": [3.9, 3.9, 3.9, 4.2]}, "seebeck_mass_in_electron_masses": {"300 K": [3.8, 3.8, 3.9, 4.1], "600 K": [4.0, 4.0, 4.0, 4.0], "900 K": [3.9, 3.9, 3.9, 3.8]}, "highest_power_factor_over_relaxation_time_1e10_W_per_m_K2_s": {"300 K": 13, "600 K": 26, "900 K": 32}, "doping_at_that_power_factor_per_cm3": {"300 K": 5e+20, "600 K": 1e+21, "900 K": 1e+21}, "seebeck_coefficient_at_that_power_factor_microvolt_per_K": {"300 K": 155, "600 K": 180, "900 K": 220}, "gap_of_these_bands_eV": 1.4}, "ground_state": {"method": "r²SCAN", "program": "dft", "energy_above_hull_meV_per_atom": 0, "magnetic_order": "none"}, "notes_on_the_results": {"notes": ["The undoped crystal's own electrons and holes change the coefficient by 10 μV/K or more up to 10¹⁸ per cm³ at 900 K, and the second set's often at heavier doping and lower temperature too. Those values hang on the gap, and on giving electrons and holes the same relaxation time. r²SCAN usually makes a gap too narrow.", "The bands have a gap of 1.40 eV, against a gap of 1.41 eV without spin–orbit coupling.", "The sums count the calculated bands' states within 1.2 eV of the band edges, with BoltzTraP2's limit on the Fermi function's argument (fd._FD_XMAX) set to 60. For the second set, our script finds the mean squared velocity at each energy in bins of 0.005 meV, on up to eight randomly shifted k-meshes.", "BoltzTraP2 interpolated the bands from 396 k-points that symmetry leaves distinct, and misses further points near the edges by about 1 meV. The crystal's lattice planes lie up to 14.9 Å apart, so each k-point near a band edge was put on a line of 16 across the zone, at right angles to those planes. As a check, the sums were repeated with lines of half as many, and with a Fourier series that is smoother from one line to the next, each time with other random shifts. That changes the given tables of Seebeck coefficients and conductivities by 5% or less, with a coefficient's size taken as at least 86 μV/K and at most 500. Any that it changes by over 5%, or doesn't give, is null, as is an axis's coefficient wherever its conductivity is. So is any mass or power factor that rests on one, or itself changes by over 10%, or whose best doping isn't settled.", "The undoped values hang on the gap, and the coefficient above all on the assumption that electrons and holes have the same relaxation time. At 600 K they hold only for a perfect crystal, since a real one's defects can outnumber so few carriers. At 300 K so few carriers cross the gap that they aren't given.", "The highest power factor is sought among the dopings of 10¹⁷ to 10²¹ per cm³ that give the coefficient the carriers' own sign, and leave the Fermi level within 0.5 eV of the gap. At 600 and 900 K it is still rising at one of those limits."]}, "run_times": {"this_property": ["r²SCAN+SOC single point with band energies, 5 runs (20 atoms, 32 k-points): from 24 s (bands at 18 k-points) to 2.7 min (bands at 162 k-points) on 16 vCPUs, summing to 6.9 min.", "BoltzTraP2, band interpolation and Boltzmann transport, 3 runs (20 atoms, 17 bands): from 24 s (215 irreducible k-points) to 28 s (396 irreducible k-points) on 4 vCPUs (AMD EPYC), summing to 77 s.", "Together these used 1.9 vCPU-hours."]}}